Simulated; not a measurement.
{"formula": "Sr5Ca2Sn3N2", "space_group": "Cmmm", "property": "relaxed structure and formation energy", "method": {"name": "r²SCAN", "program": "dft", "known_error": "On alloys and other crystals with few anions or none in our tests, it missed measured formation enthalpies by 0.05 eV per atom and volumes by 1.5% on average. Its competing phases and elements may have used any of our builds. Put on one zero, their energies agreed within 0.13 meV per atom in nine of ten, but about one magnetic run in fifty ended in another state."}, "notes": ["A learned potential took the relaxation's first steps, and DFT finished it. No distortion of lower symmetry was looked for, except any that an order of spins or orbitals brings, so the crystal may be unstable against one.", "The values with spin–orbit coupling rest on a further run, with no atom moved. All the others leave it out.", "The hull is built from a list of measured and predicted phases of these elements, in the same method. Most of those were relaxed by a learned potential and then loosely by DFT, which in a few left the potential's cell as it was.", "The states at the Fermi level are averaged over about 0.1 eV.", "A label such as Sr1 counts that element's sites, in the structure's order.", "The formation energy is relative to fcc Sr (ferromagnetic in r²SCAN, unlike the real metal; the moments lower that metal by about 8 meV per Sr atom), fcc Ca, grey Sn and N₂ molecules."], "structure": {"cell": {"a": 5.161, "b": 24.661, "c": 5.222}, "sites": [["Sr", "2a", 0, 0, 0], ["Sr", "4i", 0, 0.3985, 0], ["Sr", "4j", 0, 0.1014, 0.5], ["Ca", "4i", 0, 0.201, 0], ["Sn", "2c", 0.5, 0, 0.5], ["Sn", "4j", 0, 0.2877, 0.5], ["N", "4i", 0, 0.1102, 0]], "relaxed_in": "r²SCAN", "before_relaxation": {"source": "a calculated one from the Open Quantum Materials Database", "space_group": "Cmmm", "cell": {"a": 5.176, "b": 24.701, "c": 5.229}, "sites": [["Sr", "2a", 0, 0, 0], ["Sr", "4i", 0, 0.3982, 0], ["Sr", "4j", 0, 0.1014, 0.5], ["Ca", "4i", 0, 0.2013, 0], ["Sn", "2c", 0.5, 0, 0.5], ["Sn", "4j", 0, 0.2883, 0.5], ["N", "4i", 0, 0.1101, 0]]}}, "values": {"formation_energy_eV_per_atom": -0.838, "energy_above_hull_meV_per_atom": 14, "cohesive_energy_eV_per_atom": 3.55, "band_gap_eV": 0.0, "states_at_fermi_level_per_eV_per_atom": 0.18, "unenhanced_sommerfeld_coefficient_mJ_per_K2_per_mol_of_atoms": 0.42, "density_g_per_cm3": 4.51, "volume_Å3_per_atom": 27.69, "magnetic_order": "none", "formation_energy_with_spin_orbit_eV_per_atom": -0.839, "band_gap_with_spin_orbit_eV": 0.0, "states_at_fermi_level_with_spin_orbit_per_eV_per_atom": 0.18, "dimensions_of_bonding": 3, "is_polar": false, "nearest_neighbours_Å": {"Ca–N": 2.24, "Sr–N": 2.59, "Sn–Sn": 3.18, "Sr–Sn": 3.59}, "neighbours": {"Sr1": "2 N at 2.72 Å (180° apart), 8 Sr (4 at 3.60 and 4 at 3.61 Å) and 4 Sn at 3.67 Å", "Sr2 and Sr3": "2 N at 2.59 to 2.62 Å (171° apart), 2 Ca at 3.56 to 3.58 Å, 6 Sr at 3.60 to 3.67 Å and 4 Sn at 3.59 to 3.78 Å", "Ca": "1 N at 2.24 Å, 6 Sn (2 at 3.37 and 4 at 3.68 Å), 2 Ca at 3.54 Å and 4 Sr (2 at 3.56 and 2 at 3.58 Å)", "Sn1": "12 Sr (4 at 3.59, 4 at 3.62 and 4 at 3.67 Å) [cuboctahedron]", "Sn2": "2 Sn at 3.18 Å, 6 Ca (2 at 3.37 and 4 at 3.68 Å) and 4 Sr (2 at 3.76 and 2 at 3.78 Å)", "N": "1 Ca at 2.24 Å and 5 Sr (2 at 2.59, 2 at 2.62 and 1 at 2.72 Å) [NCaSr₅ octahedron, angles 85 to 95°]"}, "lowest_mixture_of_other_formulas": [{"formula": "Sr7Sn3N2", "space_group": "Pmna", "share_of_atoms": 0.714, "formation_energy_eV_per_atom": -0.811, "structure_is_from": "OQMD"}, {"formula": "Ca7Sn3N2", "space_group": "Cmmm", "share_of_atoms": 0.286, "formation_energy_eV_per_atom": -0.953, "structure_is_from": "Alexandria"}], "energy_above_that_mixture_meV_per_atom": 14}, "notes_on_the_results": {"notes": ["Another structure of this formula, one from OQMD in space group Cmmm too but with its atoms arranged differently, lies 9 meV per atom below the crystal. That structure has a formation energy of −0.847 eV per atom and 27.6 Å³ per atom, and is listed with 12 atoms in its primitive cell. On its own mesh of k-points, that structure's gap is zero in r²SCAN.", "No moments survive from a start with parallel spins.", "It has no gap, as the valence and conduction bands overlap, by at least 0.62 eV.", "With spin–orbit coupling it has no gap, as the valence and conduction bands overlap by at least 0.59 eV. Without it there is none, as they overlap by at least 0.62 eV. The two overlaps come from different k-points, so a change in them needn't all be the coupling's."]}, "run_times": {"relaxation_and_ground_state": ["The learned potential PET-MAD, first guess at the structure, which DFT may not use (12 atoms): 15 s on 4 vCPUs (AMD EPYC).", "r²SCAN single point, 3 runs (12 atoms): from 12 s (100 k-points, light settings) to 32 s (36 k-points, spin-polarised) on 4 vCPUs (AMD EPYC), summing to 64 s.", "r²SCAN single point (12 atoms, 320 k-points): 7 s on 16 vCPUs (AMD EPYC).", "r²SCAN relaxation (12 atoms, 189 k-points, 5 steps): 27 s on 16 vCPUs (Intel Xeon).", "r²SCAN single point with band energies, 3 runs (12 atoms, 160 k-points): from 8 s (bands at 29 k-points) to 19 s (bands at 403 k-points) on 16 vCPUs (AMD EPYC), summing to 36 s.", "r²SCAN single point with band energies (12 atoms, 160 k-points, bands at 15 k-points): 47 s on 4 vCPUs (Intel Xeon).", "r²SCAN single point with density of states (12 atoms, 72 k-points, 576-point k-mesh for the density of states): 19 s on 16 vCPUs (AMD EPYC).", "r²SCAN+SOC single point with density of states (12 atoms, 72 k-points, 576-point k-mesh for the density of states): 37 s on 16 vCPUs (AMD EPYC).", "r²SCAN+SOC single point with band energies (12 atoms, 72 k-points, bands at 12 k-points): 14 s on 16 vCPUs (AMD EPYC).", "Together these used 46 vCPU-minutes."]}}